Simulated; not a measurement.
{"formula": "Na2InPuBr8", "space_group": "P2/m", "property": "refractive index and optical absorption", "method": {"name": "r²SCAN+rVV10 by independent particles, moved to HSE06's gap, without excitons, local fields, phonons or spin–orbit coupling", "program": "dft", "known_error": "We have no test on magnets, and in our tests on 54 other crystals with direct gaps over 1.2 eV, it missed the refractive index measured below the gap by 3% on average."}, "notes": ["Spin–orbit coupling, which is left out, splits a partly filled f shell, and may change the gap and this spectrum markedly.", "The onsets share the error of HSE06's gap. We have no test on such magnets, and in our tests on four magnetic dioxides of actinides HSE06 missed the measured gap by 0.3 eV on average.", "The remaining notes are on the crystal's structure and ground state.", "A partly filled 5f shell has several states in r²SCAN, and a calculation can end in one that is up to 0.1 eV per atom above the lowest, with another gap and another ranking of the magnetic orders.", "r²SCAN puts the filled 5f levels of plutonium too high and the empty ones too low, so the real gap may be much wider than r²SCAN's, as it was by 1.5 to 2 eV in our tests of three dioxides.", "With spin–orbit coupling a gap in r²SCAN+rVV10 is usually too narrow, so it needn't be nearer the real one than the gap without.", "r²SCAN+rVV10 can choose the wrong magnetic order, or give one to a crystal that really has none."], "caution": "Some of these results are doubtful; see the notes after them.", "values": {"refractive_index_at_long_wavelengths": 1.81, "electronic_permittivity": 3.28, "refractive_index_at_589_nm": 1.85, "refractive_index_at_589_nm_by_polarisation": {"at 34° from a": 1.8, "along b": 1.86, "at 37° from c": 1.88}, "birefringence_at_long_wavelengths": 0.072, "birefringence_at_589_nm": 0.081, "abbe_number": 29, "onset_of_direct_absorption_at_1_per_μm_eV": 3.59, "onset_above_band_gap_eV": 0.68, "onset_of_direct_absorption_at_10_per_μm_eV": 5.13, "direct_absorption_at_589_nm_per_μm": 0, "efficiency_of_an_ideal_solar_cell_0.5_μm_thick_by_direct_absorption_percent": 1.0}, "structure": {"cell": {"a": 6.493, "b": 8.485, "c": 6.792, "beta": 92.92}, "sites": [["Na", "2i", 0, 0.2434, 0], ["In", "1g", 0.5, 0, 0.5], ["Pu", "1h", 0.5, 0.5, 0.5], ["Br", "2m", 0.2642, 0, 0.1753], ["Br", "2n", 0.2434, 0.5, 0.1553], ["Br", "4o", 0.2646, 0.2354, 0.6496]], "relaxed_in": "r²SCAN+rVV10", "starting_structure": "a calculated one from the Alexandria database"}, "ground_state": {"method": "r²SCAN+rVV10", "program": "dft", "energy_above_hull_meV_per_atom": 48, "magnetic_order": "antiferromagnetic", "kind_of_order_is_decided_in_this_method": false}, "notes_on_the_results": {"notes": ["Every transition is moved up by 1.83 eV, which makes the least direct gap 2.91 eV, as in HSE06. That is also its band gap.", "The transition across r²SCAN+rVV10's least direct gap is forbidden or nearly so: its Kane energy 2|p|²/m is under 0.01 eV. No transition at that point up to 3.0 eV higher has a mean Kane energy of 1 eV.", "Direct absorption that is under 1 per μm, but can still matter in a thick piece, begins at the least direct gap of 2.91 eV.", "Some polarisation reaches 1 per μm at 3.43 eV, and at 4.08 eV all of them do, a spread of 0.65 eV. The first polarisation lies along b and the last along b, 0° apart. In between, the strongest absorption falls back to 0.99 per μm, at 3.69 eV.", "Up to 10 eV, the mean ε₂, smoothed by 0.1 eV, has peaks of 1.6 at 6.1 eV, 3.2 at 7.6 eV and 5.1 at 9.6 eV.", "Sunlight (AM1.5G) offers 2.4 mA/cm² above the band gap of 2.91 eV, of which a film 500 nm thick on a mirror, with no reflection at its front, absorbs 0.4. With only the radiative loss of a perfect absorber with that gap, a film's efficiency would be 1.0%. That is as uncertain as the absorption near the edge.", "The shift exceeds the gap that it corrects, so the strength of the absorption near the edge is uncertain. Where that absorption is strong, the index is uncertain too, even at long wavelengths. In a magnet one shift for all transitions is crude, and those within an ion's own shell, which colour many such crystals, are missing. With Pu, spin–orbit coupling could lower the edge by anything from almost nothing to about 1.2 eV, and no value from this spectrum is corrected for that. If p, d or f levels of Pu form a band edge, spin–orbit coupling mixes them, which can brighten a weak or forbidden transition, though not one that parity forbids, and can shrink the spread between polarisations. r²SCAN+rVV10 misplaces the f levels of Pu, so the transitions from or to them are unreliable.", "The remaining notes are on the crystal's structure and ground state.", "The ground state's moments on plutonium are the spins alone, without the orbital moments that spin–orbit coupling brings. The real moments on plutonium, and their order, may be quite different, or they may vanish.", "The magnetic order is undecided, since the lowest states are too close to rank with confidence."]}, "run_times": {"this_property": ["HSE06 single point with band energies, 2 runs (24 atoms, 12 k-points, bands at 8 k-points, spin-polarised): 12 min each on 32 vCPUs (Intel Xeon).", "PBEsol+U single point, 2 runs (24 atoms, 4 k-points, spin-polarised): 25 to 55 s each on 4 vCPUs (Intel Xeon).", "PBEsol+U search for the lowest filling of the orbitals (24 atoms, 4 k-points, spin-polarised, light settings): 3.6 min on 4 vCPUs (Intel Xeon).", "r²SCAN+rVV10 single point with independent-particle optics, 2 runs (24 atoms, 48 k-points, spin-polarised): 1.8 min (1 k-point for the optics, 63 empty bands) and 26 min (154 empty bands, k·p interpolation between the k-points) on 16 vCPUs (Intel Xeon).", "Together these used 21 vCPU-hours."]}}